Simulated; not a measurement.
{"material": "amorphous Tm₂O₃ on 4H-SiC", "family": "amorphous insulators on GaN and silicon carbide", "design": {"channel": "4H-SiC", "host": "Tm", "guest": null, "share": 0.5, "nitrogen": 0}, "what": "one periodic stack of partly crystallised Tm₂O₃ and 4H-SiC(0001), with two interfaces", "formula": "Tm36C120H24O66Si120", "method": "Quenched from the melt with the learned potential PET-MAD, and partly relaxed in r²SCAN (our DFT code) with the channel's inner planes held. The barriers use this stack's line-up, HSE06 edges for the channel, and dielectric-dependent PBE0 edges for the vibrating glass. The channel is two mirrored halves, whose backs are capped with hydrogen and face each other across a gap.", "check_against_measurements": {"summary": "Barriers for holes were compared with 18 photoemission values from three groups, mostly of simple oxides on GaN. A change of insulator within one group's values was 0.63 eV off, against 1.03 eV for predicting no change, but among the metal oxides alone it was hardly better than predicting no change. Barriers for electrons failed the same check (1.6 eV off, no better than no change), and oxynitrides, the interface's own dipole and the other properties are unchecked.", "properties": {"barrier for holes": {"bar": "missed, with an error in a change of 0.63 eV, where 0.5 was allowed and predicting no change gives 1.03", "least_change_taken_as_resolved": "0.65 eV"}}, "failed": {"barrier for electrons": "an error in a change of 1.63 eV, against a bar of 0.50 and 1.60 for predicting no change"}}, "known_limit": "Against 12 measured cases on GaN and SiC, ten of this method's conduction edges were within about 0.8 eV, as often high as low. MgO's was about 3 eV too low, and that of an oxide of Al and Ti 1.5 eV too high. So a change in the barrier for electrons between insulators was no better than predicting none. Where our DFT code holds a lanthanide's 4f shell in the core, it uses pslibrary's PAW files with an added f projector. That projector was set by agreement with VASP, so a repeat in VASP isn't wholly independent.", "caveats": ["The learned potential treated Tm as Lu. DFT has Tm with its 4f shell in the core, so the edges leave out any 4f levels.", "By our own rule, a cell is partly crystallised if its cations' strongest Bragg peak is over half a perfect crystal's. Glassy ones have 0.15 to 0.4 of it, and some lie between.", "The hybrid's gaps of these glasses can miss those of real films by about 2 eV either way. Silica's is 9.9 eV against a measured 8.9 (Afanas'ev and Stesmans, 2000), and MgO's barriers on GaN are 2.3 eV for holes and 0.1 for electrons, against a measured 1.2 and 2.8 (Supardan and colleagues, 2019)."], "quench_ps": 13.8, "partly_crystallised": true, "strongest_bragg_peak_of_the_cations": 0.54, "barriers_ev": {"electrons": -0.257, "holes": 2.78}, "r2scan_gap_at_one_k_point_ev": 1.394, "largest_force_left_ev_angstrom": 0.129, "structure_from_learned_potential": {"lattice_angstrom": [[9.228, 5.328, 0.0], [-9.228, 5.328, 0.0], [0.0, 0.0, 44.484]], "sites_fractional": [["Si", 0.9984, 0.502, 0.6152], ["Si", 0.1652, 0.8365, 0.6155], ["Si", 0.9916, 0.996, 0.6151], ["Si", 0.1629, 0.335, 0.6158], ["Si", 0.3303, 0.6681, 0.6163], ["Si", 0.3304, 0.1676, 0.6155], ["Si", 0.5046, 0.5015, 0.6151], ["Si", 0.6633, 0.8377, 0.6142], ["Si", 0.4965, 0.0031, 0.6152], ["Si", 0.665, 0.3328, 0.6148], ["Si", 0.8333, 0.6674, 0.6146], ["Si", 0.8343, 0.1706, 0.6178], ["C", 0.1661, 0.6693, 0.602], ["C", 0.3308, 0.0019, 0.6012], ["C", 0.1622, 0.1663, 0.6025], ["C", 0.3341, 0.5022, 0.6027], ["C", 0.4948, 0.8344, 0.6017], ["C", 0.4982, 0.3326, 0.6012], ["C", 0.6675, 0.6707, 0.6013], ["C", 0.8303, 0.0032, 0.6014], ["C", 0.6662, 0.1666, 0.602], ["C", 0.8311, 0.5, 0.6011], ["C", 0.9988, 0.8334, 0.6009], ["C", 0.9984, 0.3354, 0.6015], ["Si", 0.1668, 0.6671, 0.5594], ["Si", 0.3329, 0.0003, 0.5591], ["Si", 0.1658, 0.1666, 0.5597], ["Si", 0.3334, 0.5005, 0.5597], ["Si", 0.4987, 0.8333, 0.5592], ["Si", 0.4995, 0.3329, 0.5591], ["Si", 0.6669, 0.6674, 0.5591], ["Si", 0.833, 0.0011, 0.5593], ["Si", 0.6669, 0.1665, 0.5596], ["Si", 0.833, 0.4998, 0.5591], ["Si", 0.9999, 0.8333, 0.559], ["Si", 0.9994, 0.3333, 0.5595], ["C", 0.1667, 0.5, 0.5454], ["C", 0.3333, 0.8333, 0.5454], ["C", 0.1667, 1.0, 0.5454], ["C", 0.3333, 0.3333, 0.5454], ["C", 0.5, 0.6667, 0.5454], ["C", 0.5, 0.1667, 0.5454], ["C", 0.6667, 0.5, 0.5454], ["C", 0.8333, 0.8333, 0.5454], ["C", 0.6667, 1.0, 0.5454], ["C", 0.8333, 0.3333, 0.5454], ["C", 0.0, 0.6667, 0.5454], ["C", 0.0, 0.1667, 0.5454], ["Si", 0.1667, 0.5, 0.5028], ["Si", 0.3333, 0.8333, 0.5028], ["Si", 0.1667, 1.0, 0.5028], ["Si", 0.3333, 0.3333, 0.5028], ["Si", 0.5, 0.6667, 0.5028], ["Si", 0.5, 0.1667, 0.5028], ["Si", 0.6667, 0.5, 0.5028], ["Si", 0.8333, 0.8333, 0.5028], ["Si", 0.6667, 1.0, 0.5028], ["Si", 0.8333, 0.3333, 0.5028], ["Si", 0.0, 0.6667, 0.5028], ["Si", 0.0, 0.1667, 0.5028], ["C", 0.1667, 0.6667, 0.4887], ["C", 0.3333, 0.0, 0.4887], ["C", 0.1667, 0.1667, 0.4887], ["C", 0.3333, 0.5, 0.4887], ["C", 0.5, 0.8333, 0.4887], ["C", 0.5, 0.3333, 0.4887], ["C", 0.6667, 0.6667, 0.4887], ["C", 0.8333, 0.0, 0.4887], ["C", 0.6667, 0.1667, 0.4887], ["C", 0.8333, 0.5, 0.4887], ["C", 0.0, 0.8333, 0.4887], ["C", 0.0, 0.3333, 0.4887], ["Si", 0.1667, 0.6667, 0.4462], ["Si", 0.3333, 0.0, 0.4462], ["Si", 0.1667, 0.1667, 0.4462], ["Si", 0.3333, 0.5, 0.4462], ["Si", 0.5, 0.8333, 0.4462], ["Si", 0.5, 0.3333, 0.4462], ["Si", 0.6667, 0.6667, 0.4462], ["Si", 0.8333, 0.0, 0.4462], ["Si", 0.6667, 0.1667, 0.4462], ["Si", 0.8333, 0.5, 0.4462], ["Si", 0.0, 0.8333, 0.4462], ["Si", 0.0, 0.3333, 0.4462], ["C", 1.0, 0.5, 0.4322], ["C", 0.1667, 0.8333, 0.4322], ["C", 0.0, 0.0, 0.4322], ["C", 0.1667, 0.3333, 0.4322], ["C", 0.3333, 0.6667, 0.4322], ["C", 0.3333, 0.1667, 0.4322], ["C", 0.5, 0.5, 0.4322], ["C", 0.6667, 0.8333, 0.4322], ["C", 0.5, 1.0, 0.4322], ["C", 0.6667, 0.3333, 0.4322], ["C", 0.8333, 0.6667, 0.4322], ["C", 0.8333, 0.1667, 0.4322], ["Si", 1.0, 0.5, 0.3896], ["Si", 0.1667, 0.8333, 0.3896], ["Si", 0.0, 0.0, 0.3896], ["Si", 0.1667, 0.3333, 0.3896], ["Si", 0.3333, 0.6667, 0.3896], ["Si", 0.3333, 0.1667, 0.3896], ["Si", 0.5, 0.5, 0.3896], ["Si", 0.6667, 0.8333, 0.3896], ["Si", 0.5, 1.0, 0.3896], ["Si", 0.6667, 0.3333, 0.3896], ["Si", 0.8333, 0.6667, 0.3896], ["Si", 0.8333, 0.1667, 0.3896], ["C", 0.1667, 0.6667, 0.3755], ["C", 0.3333, 0.0, 0.3755], ["C", 0.1667, 0.1667, 0.3755], ["C", 0.3333, 0.5, 0.3755], ["C", 0.5, 0.8333, 0.3755], ["C", 0.5, 0.3333, 0.3755], ["C", 0.6667, 0.6667, 0.3755], ["C", 0.8333, 0.0, 0.3755], ["C", 0.6667, 0.1667, 0.3755], ["C", 0.8333, 0.5, 0.3755], ["C", 0.0, 0.8333, 0.3755], ["C", 0.0, 0.3333, 0.3755], ["H", 0.1667, 0.6667, 0.3514], ["H", 0.3333, 0.0, 0.3514], ["H", 0.1667, 0.1667, 0.3514], ["H", 0.3333, 0.5, 0.3514], ["H", 0.5, 0.8333, 0.3514], ["H", 0.5, 0.3333, 0.3514], ["H", 0.6667, 0.6667, 0.3514], ["H", 0.8333, 0.0, 0.3514], ["H", 0.6667, 0.1667, 0.3514], ["H", 0.8333, 0.5, 0.3514], ["H", 0.0, 0.8333, 0.3514], ["H", 0.0, 0.3333, 0.3514], ["Si", 0.0024, 0.4963, 0.997], ["Si", 0.1673, 0.8307, 0.9997], ["Si", 0.9971, 0.0095, 0.001], ["Si", 0.1772, 0.3387, 0.0006], ["Si", 0.3346, 0.6656, 0.0004], ["Si", 0.3256, 0.1617, 0.9993], ["Si", 0.5078, 0.5044, 0.9982], ["Si", 0.6667, 0.8321, 0.0004], ["Si", 0.4958, 0.0043, 0.0011], ["Si", 0.6694, 0.3384, 0.9984], ["Si", 0.841, 0.6738, 0.9981], ["Si", 0.8259, 0.1626, 0.9985], ["C", 0.1661, 0.664, 0.0136], ["C", 0.3289, 0.9987, 0.0149], ["C", 0.167, 0.1693, 0.015], ["C", 0.341, 0.5039, 0.0145], ["C", 0.5001, 0.8358, 0.0136], ["C", 0.4977, 0.3322, 0.0125], ["C", 0.6714, 0.668, 0.0138], ["C", 0.8284, 1.0, 0.0147], ["C", 0.6659, 0.1699, 0.014], ["C", 0.8383, 0.504, 0.0123], ["C", 0.0038, 0.8404, 0.0132], ["C", 0.0004, 0.3297, 0.0123], ["Si", 0.166, 0.6658, 0.0562], ["Si", 0.3322, 0.9998, 0.0569], ["Si", 0.167, 0.1671, 0.0569], ["Si", 0.335, 0.5006, 0.0567], ["Si", 0.5, 0.8338, 0.0564], ["Si", 0.4994, 0.3332, 0.0557], ["Si", 0.6676, 0.6665, 0.0563], ["Si", 0.8323, 0.0001, 0.0568], ["Si", 0.6669, 0.1676, 0.0564], ["Si", 0.8345, 0.5009, 0.0555], ["Si", 0.0006, 0.8345, 0.0561], ["Si", 0.9997, 0.3326, 0.0557], ["C", 0.1667, 0.5, 0.0706], ["C", 0.3333, 0.8333, 0.0706], ["C", 0.1667, 1.0, 0.0706], ["C", 0.3333, 0.3333, 0.0706], ["C", 0.5, 0.6667, 0.0706], ["C", 0.5, 0.1667, 0.0706], ["C", 0.6667, 0.5, 0.0706], ["C", 0.8333, 0.8333, 0.0706], ["C", 0.6667, 1.0, 0.0706], ["C", 0.8333, 0.3333, 0.0706], ["C", 0.0, 0.6667, 0.0706], ["C", 0.0, 0.1667, 0.0706], ["Si", 0.1667, 0.5, 0.1132], ["Si", 0.3333, 0.8333, 0.1132], ["Si", 0.1667, 1.0, 0.1132], ["Si", 0.3333, 0.3333, 0.1132], ["Si", 0.5, 0.6667, 0.1132], ["Si", 0.5, 0.1667, 0.1132], ["Si", 0.6667, 0.5, 0.1132], ["Si", 0.8333, 0.8333, 0.1132], ["Si", 0.6667, 1.0, 0.1132], ["Si", 0.8333, 0.3333, 0.1132], ["Si", 0.0, 0.6667, 0.1132], ["Si", 0.0, 0.1667, 0.1132], ["C", 0.1667, 0.6667, 0.1274], ["C", 0.3333, 0.0, 0.1274], ["C", 0.1667, 0.1667, 0.1274], ["C", 0.3333, 0.5, 0.1274], ["C", 0.5, 0.8333, 0.1274], ["C", 0.5, 0.3333, 0.1274], ["C", 0.6667, 0.6667, 0.1274], ["C", 0.8333, 0.0, 0.1274], ["C", 0.6667, 0.1667, 0.1274], ["C", 0.8333, 0.5, 0.1274], ["C", 0.0, 0.8333, 0.1274], ["C", 0.0, 0.3333, 0.1274], ["Si", 0.1667, 0.6667, 0.1698], ["Si", 0.3333, 0.0, 0.1698], ["Si", 0.1667, 0.1667, 0.1698], ["Si", 0.3333, 0.5, 0.1698], ["Si", 0.5, 0.8333, 0.1698], ["Si", 0.5, 0.3333, 0.1698], ["Si", 0.6667, 0.6667, 0.1698], ["Si", 0.8333, 0.0, 0.1698], ["Si", 0.6667, 0.1667, 0.1698], ["Si", 0.8333, 0.5, 0.1698], ["Si", 0.0, 0.8333, 0.1698], ["Si", 0.0, 0.3333, 0.1698], ["C", 1.0, 0.5, 0.1838], ["C", 0.1667, 0.8333, 0.1838], ["C", 0.0, 0.0, 0.1838], ["C", 0.1667, 0.3333, 0.1838], ["C", 0.3333, 0.6667, 0.1838], ["C", 0.3333, 0.1667, 0.1838], ["C", 0.5, 0.5, 0.1838], ["C", 0.6667, 0.8333, 0.1838], ["C", 0.5, 1.0, 0.1838], ["C", 0.6667, 0.3333, 0.1838], ["C", 0.8333, 0.6667, 0.1838], ["C", 0.8333, 0.1667, 0.1838], ["Si", 1.0, 0.5, 0.2264], ["Si", 0.1667, 0.8333, 0.2264], ["Si", 0.0, 0.0, 0.2264], ["Si", 0.1667, 0.3333, 0.2264], ["Si", 0.3333, 0.6667, 0.2264], ["Si", 0.3333, 0.1667, 0.2264], ["Si", 0.5, 0.5, 0.2264], ["Si", 0.6667, 0.8333, 0.2264], ["Si", 0.5, 1.0, 0.2264], ["Si", 0.6667, 0.3333, 0.2264], ["Si", 0.8333, 0.6667, 0.2264], ["Si", 0.8333, 0.1667, 0.2264], ["C", 0.1667, 0.6667, 0.2406], ["C", 0.3333, 0.0, 0.2406], ["C", 0.1667, 0.1667, 0.2406], ["C", 0.3333, 0.5, 0.2406], ["C", 0.5, 0.8333, 0.2406], ["C", 0.5, 0.3333, 0.2406], ["C", 0.6667, 0.6667, 0.2406], ["C", 0.8333, 0.0, 0.2406], ["C", 0.6667, 0.1667, 0.2406], ["C", 0.8333, 0.5, 0.2406], ["C", 0.0, 0.8333, 0.2406], ["C", 0.0, 0.3333, 0.2406], ["H", 0.1667, 0.6667, 0.2646], ["H", 0.3333, 0.0, 0.2646], ["H", 0.1667, 0.1667, 0.2646], ["H", 0.3333, 0.5, 0.2646], ["H", 0.5, 0.8333, 0.2646], ["H", 0.5, 0.3333, 0.2646], ["H", 0.6667, 0.6667, 0.2646], ["H", 0.8333, 0.0, 0.2646], ["H", 0.6667, 0.1667, 0.2646], ["H", 0.8333, 0.5, 0.2646], ["H", 0.0, 0.8333, 0.2646], ["H", 0.0, 0.3333, 0.2646], ["O", 0.0802, 0.9886, 0.8489], ["O", 0.1983, 0.5449, 0.7686], ["Tm", 0.6927, 0.2378, 0.748], ["Tm", 0.7689, 0.005, 0.7385], ["O", 0.9086, 0.2333, 0.734], ["Tm", 0.8988, 0.9997, 0.8748], ["O", 0.2051, 0.3488, 0.964], ["O", 0.0617, 0.6061, 0.8892], ["O", 0.1006, 0.8281, 0.7118], ["O", 0.9165, 0.8202, 0.9024], ["O", 0.4861, 0.1114, 0.765], ["Tm", 0.6487, 0.5185, 0.7475], ["O", 0.9169, 0.9626, 0.71], ["O", 0.8468, 0.183, 0.654], ["Tm", 0.7699, 0.7836, 0.6802], ["O", 0.8106, 0.1475, 0.9615], ["O", 0.6539, 0.8445, 0.6509], ["O", 0.3282, 0.1603, 0.6525], ["O", 0.7065, 0.7821, 0.7527], ["O", 0.0524, 0.7169, 0.8299], ["Tm", 0.1001, 0.9124, 0.8068], ["Tm", 0.3742, 0.5284, 0.9314], ["O", 0.3341, 0.6563, 0.9637], ["Tm", 0.9381, 0.8229, 0.7425], ["Tm", 0.0615, 0.7921, 0.8757], ["O", 0.7118, 0.9082, 0.9022], ["O", 0.4815, 0.7661, 0.7889], ["O", 0.6084, 0.1232, 0.9083], ["Tm", 0.0819, 0.4414, 0.8681], ["O", 0.8891, 0.7523, 0.7894], ["Tm", 0.5987, 0.9548, 0.9364], ["O", 0.3018, 0.1369, 0.9625], ["O", 0.5189, 0.5004, 0.6514], ["O", 0.0824, 0.1286, 0.9065], ["O", 0.8329, 0.6637, 0.6515], ["Tm", 0.358, 0.495, 0.6774], ["Tm", 0.351, 0.4366, 0.8099], ["O", 0.7623, 0.4359, 0.7716], ["O", 0.2835, 0.5564, 0.8391], ["O", 0.6652, 0.8291, 0.9633], ["Tm", 0.5079, 0.8624, 0.6832], ["O", 0.3552, 0.3045, 0.8427], ["Tm", 0.7235, 0.7201, 0.9306], ["Tm", 0.5351, 0.789, 0.8724], ["O", 0.9984, 0.5113, 0.6516], ["O", 0.43, 0.4564, 0.7581], ["Tm", 0.5025, 0.1788, 0.6825], ["Tm", 0.0191, 0.2448, 0.9383], ["Tm", 0.0984, 0.9548, 0.9389], ["Tm", 0.556, 0.4433, 0.8649], ["Tm", 0.0118, 0.3374, 0.7771], ["O", 0.5404, 0.9854, 0.8459], ["Tm", 0.9976, 0.3082, 0.6891], ["Tm", 0.4993, 0.1987, 0.9368], ["Tm", 0.2528, 0.1504, 0.8791], ["O", 0.4049, 0.755, 0.9108], ["Tm", 0.2513, 0.2419, 0.7453], ["O", 0.662, 0.3301, 0.6516], ["Tm", 0.1477, 0.6847, 0.6868], ["O", 0.7937, 0.6446, 0.7126], ["O", 0.1592, 0.2697, 0.7855], ["O", 0.5262, 0.5225, 0.9611], ["O", 0.5531, 0.6051, 0.8938], ["O", 0.7343, 0.0924, 0.7789], ["O", 0.4885, 0.0065, 0.6522], ["O", 0.1641, 0.3458, 0.6524], ["O", 0.9933, 0.0377, 0.9646], ["O", 0.9828, 0.4894, 0.7061], ["Tm", 0.2029, 0.656, 0.8089], ["O", 0.0173, 0.4878, 0.9605], ["O", 0.334, 0.7803, 0.7171], ["O", 0.4519, 0.296, 0.8996], ["O", 0.2735, 0.8696, 0.7903], ["O", 0.4823, 0.0143, 0.9648], ["O", 0.5942, 0.5493, 0.8161], ["O", 0.1351, 0.0043, 0.7611], ["O", 0.6331, 0.3512, 0.7142], ["O", 0.6683, 0.3437, 0.9623], ["O", 0.2299, 0.9596, 0.9002], ["O", 0.1659, 0.82, 0.9623], ["Tm", 0.8099, 0.4927, 0.6829], ["Tm", 0.2956, 0.9475, 0.744], ["O", 0.2102, 0.3554, 0.7111], ["O", 0.3205, 0.1218, 0.7124], ["O", 0.327, 0.6692, 0.6546], ["Tm", 0.4055, 0.6514, 0.7474], ["Tm", 0.5184, 0.9805, 0.7997], ["Tm", 0.1748, 0.6594, 0.9329], ["O", 0.7339, 0.8667, 0.8425], ["O", 0.8586, 0.6994, 0.9617], ["O", 0.7128, 0.3847, 0.8501], ["O", 0.9923, 0.4514, 0.8145], ["Tm", 0.6909, 0.7643, 0.8022], ["O", 0.1676, 0.4366, 0.9098], ["O", 0.9078, 0.2157, 0.8685], ["O", 0.6209, 0.0475, 0.7121], ["Tm", 0.6941, 0.1837, 0.867], ["Tm", 0.8397, 0.5302, 0.8151], ["Tm", 0.1391, 0.0023, 0.6811], ["O", 0.1651, 0.8437, 0.6526], ["O", 0.971, 0.9714, 0.6513], ["O", 0.5268, 0.6831, 0.7023]]}, "structure_after_r2scan": {"lattice_angstrom": [[9.228, 5.328, 0.0], [-9.228, 5.328, 0.0], [0.0, 0.0, 44.484]], "sites_fractional": [["Si", 0.9972, 0.4981, 0.6153], ["Si", 0.1651, 0.8323, 0.6158], ["Si", 0.9907, 0.9928, 0.6158], ["Si", 0.1613, 0.3304, 0.6159], ["Si", 0.3289, 0.6631, 0.6164], ["Si", 0.3286, 0.164, 0.616], ["Si", 0.5059, 0.499, 0.6155], ["Si", 0.6634, 0.8347, 0.6147], ["Si", 0.4959, 0.999, 0.6153], ["Si", 0.6629, 0.3286, 0.6147], ["Si", 0.834, 0.6632, 0.6149], ["Si", 0.8322, 0.1668, 0.618], ["C", 0.1653, 0.6655, 0.6021], ["C", 0.3304, 0.999, 0.6016], ["C", 0.1612, 0.1629, 0.6027], ["C", 0.3337, 0.4981, 0.6032], ["C", 0.4944, 0.8305, 0.6021], ["C", 0.4967, 0.3296, 0.6015], ["C", 0.6682, 0.6683, 0.6017], ["C", 0.8298, 0.0003, 0.6018], ["C", 0.665, 0.1634, 0.6021], ["C", 0.83, 0.496, 0.6013], ["C", 0.9988, 0.8306, 0.6014], ["C", 0.9975, 0.332, 0.6019], ["Si", 0.1667, 0.6666, 0.5595], ["Si", 0.3327, 0.9999, 0.5593], ["Si", 0.1655, 0.1658, 0.5598], ["Si", 0.3334, 0.4998, 0.5598], ["Si", 0.4986, 0.8327, 0.5593], ["Si", 0.4991, 0.3323, 0.5592], ["Si", 0.6673, 0.6672, 0.5592], ["Si", 0.8329, 0.0006, 0.5595], ["Si", 0.6668, 0.1659, 0.5596], ["Si", 0.8327, 0.4991, 0.5591], ["Si", 0.9999, 0.8329, 0.5592], ["Si", 0.9991, 0.3326, 0.5596], ["C", 0.1667, 0.5, 0.5454], ["C", 0.3333, 0.8333, 0.5454], ["C", 0.1667, 1.0, 0.5454], ["C", 0.3333, 0.3333, 0.5454], ["C", 0.5, 0.6667, 0.5454], ["C", 0.5, 0.1667, 0.5454], ["C", 0.6667, 0.5, 0.5454], ["C", 0.8333, 0.8333, 0.5454], ["C", 0.6667, 1.0, 0.5454], ["C", 0.8333, 0.3333, 0.5454], ["C", 0.0, 0.6667, 0.5454], ["C", 0.0, 0.1667, 0.5454], ["Si", 0.1667, 0.5, 0.5028], ["Si", 0.3333, 0.8333, 0.5028], ["Si", 0.1667, 1.0, 0.5028], ["Si", 0.3333, 0.3333, 0.5028], ["Si", 0.5, 0.6667, 0.5028], ["Si", 0.5, 0.1667, 0.5028], ["Si", 0.6667, 0.5, 0.5028], ["Si", 0.8333, 0.8333, 0.5028], ["Si", 0.6667, 1.0, 0.5028], ["Si", 0.8333, 0.3333, 0.5028], ["Si", 0.0, 0.6667, 0.5028], ["Si", 0.0, 0.1667, 0.5028], ["C", 0.1667, 0.6667, 0.4887], ["C", 0.3333, 0.0, 0.4887], ["C", 0.1667, 0.1667, 0.4887], ["C", 0.3333, 0.5, 0.4887], ["C", 0.5, 0.8333, 0.4887], ["C", 0.5, 0.3333, 0.4887], ["C", 0.6667, 0.6667, 0.4887], ["C", 0.8333, 0.0, 0.4887], ["C", 0.6667, 0.1667, 0.4887], ["C", 0.8333, 0.5, 0.4887], ["C", 0.0, 0.8333, 0.4887], ["C", 0.0, 0.3333, 0.4887], ["Si", 0.1667, 0.6667, 0.4462], ["Si", 0.3333, 0.0, 0.4462], ["Si", 0.1667, 0.1667, 0.4462], ["Si", 0.3333, 0.5, 0.4462], ["Si", 0.5, 0.8333, 0.4462], ["Si", 0.5, 0.3333, 0.4462], ["Si", 0.6667, 0.6667, 0.4462], ["Si", 0.8333, 0.0, 0.4462], ["Si", 0.6667, 0.1667, 0.4462], ["Si", 0.8333, 0.5, 0.4462], ["Si", 0.0, 0.8333, 0.4462], ["Si", 0.0, 0.3333, 0.4462], ["C", 1.0, 0.5, 0.4322], ["C", 0.1667, 0.8333, 0.4322], ["C", 0.0, 0.0, 0.4322], ["C", 0.1667, 0.3333, 0.4322], ["C", 0.3333, 0.6667, 0.4322], ["C", 0.3333, 0.1667, 0.4322], ["C", 0.5, 0.5, 0.4322], ["C", 0.6667, 0.8333, 0.4322], ["C", 0.5, 1.0, 0.4322], ["C", 0.6667, 0.3333, 0.4322], ["C", 0.8333, 0.6667, 0.4322], ["C", 0.8333, 0.1667, 0.4322], ["Si", 1.0, 0.5, 0.3896], ["Si", 0.1667, 0.8333, 0.3896], ["Si", 0.0, 0.0, 0.3896], ["Si", 0.1667, 0.3333, 0.3896], ["Si", 0.3333, 0.6667, 0.3896], ["Si", 0.3333, 0.1667, 0.3896], ["Si", 0.5, 0.5, 0.3896], ["Si", 0.6667, 0.8333, 0.3896], ["Si", 0.5, 1.0, 0.3896], ["Si", 0.6667, 0.3333, 0.3896], ["Si", 0.8333, 0.6667, 0.3896], ["Si", 0.8333, 0.1667, 0.3896], ["C", 0.1667, 0.6667, 0.3755], ["C", 0.3333, 0.0, 0.3755], ["C", 0.1667, 0.1667, 0.3755], ["C", 0.3333, 0.5, 0.3755], ["C", 0.5, 0.8333, 0.3755], ["C", 0.5, 0.3333, 0.3755], ["C", 0.6667, 0.6667, 0.3755], ["C", 0.8333, 0.0, 0.3755], ["C", 0.6667, 0.1667, 0.3755], ["C", 0.8333, 0.5, 0.3755], ["C", 0.0, 0.8333, 0.3755], ["C", 0.0, 0.3333, 0.3755], ["H", 0.1667, 0.6667, 0.3514], ["H", 0.3333, 0.0, 0.3514], ["H", 0.1667, 0.1667, 0.3514], ["H", 0.3333, 0.5, 0.3514], ["H", 0.5, 0.8333, 0.3514], ["H", 0.5, 0.3333, 0.3514], ["H", 0.6667, 0.6667, 0.3514], ["H", 0.8333, 0.0, 0.3514], ["H", 0.6667, 0.1667, 0.3514], ["H", 0.8333, 0.5, 0.3514], ["H", 0.0, 0.8333, 0.3514], ["H", 0.0, 0.3333, 0.3514], ["Si", 0.0042, 0.4999, 0.9981], ["Si", 0.1703, 0.8328, 0.0012], ["Si", 0.9995, 0.009, 0.0021], ["Si", 0.1725, 0.3373, 0.0012], ["Si", 0.3359, 0.6683, 0.0007], ["Si", 0.3283, 0.1632, 0.9993], ["Si", 0.5053, 0.5022, 0.9991], ["Si", 0.6692, 0.8331, 0.0009], ["Si", 0.4992, 0.0041, 0.0024], ["Si", 0.6705, 0.3393, 0.9989], ["Si", 0.8415, 0.6741, 0.9992], ["Si", 0.83, 0.1661, 0.9993], ["C", 0.1685, 0.666, 0.0144], ["C", 0.332, 0.0005, 0.0153], ["C", 0.1688, 0.1703, 0.0151], ["C", 0.3391, 0.5037, 0.0142], ["C", 0.5023, 0.8357, 0.0141], ["C", 0.4991, 0.333, 0.0129], ["C", 0.6709, 0.6672, 0.0139], ["C", 0.8308, 0.0008, 0.0151], ["C", 0.6679, 0.1712, 0.0143], ["C", 0.8387, 0.5049, 0.0127], ["C", 0.0049, 0.8402, 0.0139], ["C", 0.0011, 0.3329, 0.0134], ["Si", 0.1667, 0.6661, 0.0566], ["Si", 0.3327, 0.0002, 0.057], ["Si", 0.1674, 0.1673, 0.0569], ["Si", 0.3345, 0.5005, 0.0566], ["Si", 0.5003, 0.8335, 0.0567], ["Si", 0.4994, 0.333, 0.0558], ["Si", 0.6674, 0.6663, 0.0564], ["Si", 0.8325, 0.0002, 0.0569], ["Si", 0.6673, 0.1679, 0.0565], ["Si", 0.8344, 0.5008, 0.0557], ["Si", 0.0008, 0.8345, 0.0565], ["Si", 0.9998, 0.3331, 0.056], ["C", 0.1667, 0.5, 0.0706], ["C", 0.3333, 0.8333, 0.0706], ["C", 0.1667, 1.0, 0.0706], ["C", 0.3333, 0.3333, 0.0706], ["C", 0.5, 0.6667, 0.0706], ["C", 0.5, 0.1667, 0.0706], ["C", 0.6667, 0.5, 0.0706], ["C", 0.8333, 0.8333, 0.0706], ["C", 0.6667, 1.0, 0.0706], ["C", 0.8333, 0.3333, 0.0706], ["C", 0.0, 0.6667, 0.0706], ["C", 0.0, 0.1667, 0.0706], ["Si", 0.1667, 0.5, 0.1132], ["Si", 0.3333, 0.8333, 0.1132], ["Si", 0.1667, 1.0, 0.1132], ["Si", 0.3333, 0.3333, 0.1132], ["Si", 0.5, 0.6667, 0.1132], ["Si", 0.5, 0.1667, 0.1132], ["Si", 0.6667, 0.5, 0.1132], ["Si", 0.8333, 0.8333, 0.1132], ["Si", 0.6667, 1.0, 0.1132], ["Si", 0.8333, 0.3333, 0.1132], ["Si", 0.0, 0.6667, 0.1132], ["Si", 0.0, 0.1667, 0.1132], ["C", 0.1667, 0.6667, 0.1274], ["C", 0.3333, 0.0, 0.1274], ["C", 0.1667, 0.1667, 0.1274], ["C", 0.3333, 0.5, 0.1274], ["C", 0.5, 0.8333, 0.1274], ["C", 0.5, 0.3333, 0.1274], ["C", 0.6667, 0.6667, 0.1274], ["C", 0.8333, 0.0, 0.1274], ["C", 0.6667, 0.1667, 0.1274], ["C", 0.8333, 0.5, 0.1274], ["C", 0.0, 0.8333, 0.1274], ["C", 0.0, 0.3333, 0.1274], ["Si", 0.1667, 0.6667, 0.1698], ["Si", 0.3333, 0.0, 0.1698], ["Si", 0.1667, 0.1667, 0.1698], ["Si", 0.3333, 0.5, 0.1698], ["Si", 0.5, 0.8333, 0.1698], ["Si", 0.5, 0.3333, 0.1698], ["Si", 0.6667, 0.6667, 0.1698], ["Si", 0.8333, 0.0, 0.1698], ["Si", 0.6667, 0.1667, 0.1698], ["Si", 0.8333, 0.5, 0.1698], ["Si", 0.0, 0.8333, 0.1698], ["Si", 0.0, 0.3333, 0.1698], ["C", 1.0, 0.5, 0.1838], ["C", 0.1667, 0.8333, 0.1838], ["C", 0.0, 0.0, 0.1838], ["C", 0.1667, 0.3333, 0.1838], ["C", 0.3333, 0.6667, 0.1838], ["C", 0.3333, 0.1667, 0.1838], ["C", 0.5, 0.5, 0.1838], ["C", 0.6667, 0.8333, 0.1838], ["C", 0.5, 1.0, 0.1838], ["C", 0.6667, 0.3333, 0.1838], ["C", 0.8333, 0.6667, 0.1838], ["C", 0.8333, 0.1667, 0.1838], ["Si", 1.0, 0.5, 0.2264], ["Si", 0.1667, 0.8333, 0.2264], ["Si", 0.0, 0.0, 0.2264], ["Si", 0.1667, 0.3333, 0.2264], ["Si", 0.3333, 0.6667, 0.2264], ["Si", 0.3333, 0.1667, 0.2264], ["Si", 0.5, 0.5, 0.2264], ["Si", 0.6667, 0.8333, 0.2264], ["Si", 0.5, 1.0, 0.2264], ["Si", 0.6667, 0.3333, 0.2264], ["Si", 0.8333, 0.6667, 0.2264], ["Si", 0.8333, 0.1667, 0.2264], ["C", 0.1667, 0.6667, 0.2406], ["C", 0.3333, 0.0, 0.2406], ["C", 0.1667, 0.1667, 0.2406], ["C", 0.3333, 0.5, 0.2406], ["C", 0.5, 0.8333, 0.2406], ["C", 0.5, 0.3333, 0.2406], ["C", 0.6667, 0.6667, 0.2406], ["C", 0.8333, 0.0, 0.2406], ["C", 0.6667, 0.1667, 0.2406], ["C", 0.8333, 0.5, 0.2406], ["C", 0.0, 0.8333, 0.2406], ["C", 0.0, 0.3333, 0.2406], ["H", 0.1667, 0.6667, 0.2646], ["H", 0.3333, 0.0, 0.2646], ["H", 0.1667, 0.1667, 0.2646], ["H", 0.3333, 0.5, 0.2646], ["H", 0.5, 0.8333, 0.2646], ["H", 0.5, 0.3333, 0.2646], ["H", 0.6667, 0.6667, 0.2646], ["H", 0.8333, 0.0, 0.2646], ["H", 0.6667, 0.1667, 0.2646], ["H", 0.8333, 0.5, 0.2646], ["H", 0.0, 0.8333, 0.2646], ["H", 0.0, 0.3333, 0.2646], ["O", 0.0622, 0.9453, 0.8496], ["O", 0.2041, 0.5119, 0.7708], ["Tm", 0.6831, 0.2076, 0.7479], ["Tm", 0.7533, 0.9724, 0.7375], ["O", 0.8975, 0.2022, 0.7337], ["Tm", 0.8738, 0.9605, 0.8762], ["O", 0.1885, 0.344, 0.9643], ["O", 0.0439, 0.5654, 0.8912], ["O", 0.1001, 0.8087, 0.7122], ["O", 0.8849, 0.7763, 0.9024], ["O", 0.4809, 0.092, 0.7683], ["Tm", 0.6506, 0.4932, 0.7479], ["O", 0.9115, 0.939, 0.7109], ["O", 0.8397, 0.1761, 0.6546], ["Tm", 0.7583, 0.7595, 0.68], ["O", 0.8232, 0.1564, 0.9629], ["O", 0.653, 0.837, 0.6516], ["O", 0.3243, 0.1555, 0.6534], ["O", 0.6973, 0.7533, 0.7534], ["O", 0.048, 0.6816, 0.8296], ["Tm", 0.096, 0.8799, 0.8072], ["Tm", 0.3486, 0.5042, 0.9323], ["O", 0.3406, 0.6689, 0.9632], ["Tm", 0.936, 0.8015, 0.7424], ["Tm", 0.0255, 0.7404, 0.8756], ["O", 0.6804, 0.8585, 0.9029], ["O", 0.4729, 0.7332, 0.7907], ["O", 0.6007, 0.0834, 0.9116], ["Tm", 0.0651, 0.4049, 0.8685], ["O", 0.8822, 0.7194, 0.7895], ["Tm", 0.5491, 0.8944, 0.9362], ["O", 0.3127, 0.1432, 0.9625], ["O", 0.5251, 0.5019, 0.6521], ["O", 0.0652, 0.078, 0.9067], ["O", 0.8362, 0.6543, 0.652], ["Tm", 0.3552, 0.4806, 0.6771], ["Tm", 0.3414, 0.4066, 0.8104], ["O", 0.7623, 0.4068, 0.7718], ["O", 0.2906, 0.5397, 0.8414], ["O", 0.6665, 0.8236, 0.9638], ["Tm", 0.4991, 0.8444, 0.6822], ["O", 0.3319, 0.2702, 0.8443], ["Tm", 0.6968, 0.685, 0.9321], ["Tm", 0.5077, 0.7378, 0.8705], ["O", 0.9961, 0.5042, 0.6519], ["O", 0.4306, 0.4298, 0.7592], ["Tm", 0.4987, 0.1654, 0.6815], ["Tm", 0.0092, 0.2088, 0.9371], ["Tm", 0.055, 0.9061, 0.9397], ["Tm", 0.541, 0.4062, 0.8649], ["Tm", 0.0097, 0.31, 0.7758], ["O", 0.5222, 0.9527, 0.847], ["Tm", 0.995, 0.286, 0.6893], ["Tm", 0.5058, 0.1827, 0.9387], ["Tm", 0.2374, 0.0997, 0.8799], ["O", 0.3773, 0.7133, 0.9085], ["Tm", 0.2527, 0.2181, 0.7455], ["O", 0.6564, 0.322, 0.6516], ["Tm", 0.1456, 0.6665, 0.6863], ["O", 0.7915, 0.6231, 0.7127], ["O", 0.1516, 0.2369, 0.7856], ["O", 0.5156, 0.5148, 0.9616], ["O", 0.5259, 0.557, 0.8952], ["O", 0.7252, 0.058, 0.7787], ["O", 0.4878, 0.9972, 0.6525], ["O", 0.1609, 0.337, 0.6529], ["O", 0.9974, 0.0312, 0.9655], ["O", 0.9841, 0.469, 0.7067], ["Tm", 0.2055, 0.6277, 0.8096], ["O", 0.0232, 0.5034, 0.9618], ["O", 0.328, 0.7507, 0.7184], ["O", 0.4583, 0.2277, 0.8934], ["O", 0.2705, 0.8398, 0.7904], ["O", 0.4871, 0.006, 0.9659], ["O", 0.5824, 0.5139, 0.8174], ["O", 0.1344, 0.9777, 0.7621], ["O", 0.6327, 0.3304, 0.7145], ["O", 0.669, 0.3457, 0.9626], ["O", 0.1925, 0.8916, 0.9025], ["O", 0.1687, 0.8216, 0.9641], ["Tm", 0.8113, 0.4761, 0.6822], ["Tm", 0.2974, 0.9244, 0.744], ["O", 0.2119, 0.3369, 0.712], ["O", 0.3191, 0.0996, 0.7131], ["O", 0.3238, 0.6582, 0.6551], ["Tm", 0.4073, 0.6256, 0.7476], ["Tm", 0.513, 0.9514, 0.8006], ["Tm", 0.1695, 0.6661, 0.9331], ["O", 0.7142, 0.8298, 0.843], ["O", 0.8604, 0.7039, 0.9624], ["O", 0.7172, 0.3683, 0.852], ["O", 0.9924, 0.4162, 0.8152], ["Tm", 0.682, 0.7296, 0.8027], ["O", 0.1604, 0.3835, 0.9064], ["O", 0.8838, 0.179, 0.8727], ["O", 0.5996, 0.0213, 0.7139], ["Tm", 0.6693, 0.1524, 0.8701], ["Tm", 0.8384, 0.4962, 0.8151], ["Tm", 0.1351, 0.9844, 0.6809], ["O", 0.1664, 0.8346, 0.6531], ["O", 0.9714, 0.9694, 0.6521], ["O", 0.5284, 0.6711, 0.7026]]}, "definitions": "The barrier for holes is the channel's valence edge less the insulator's, and that for electrons is the insulator's conduction edge less the channel's. By our own rule, the glass's valence edge passes over one filled level for every 20 anions, which in oxides usually puts it 0.2 to 0.7 eV under the highest, and with nitrogen can put it further. Its conduction edge passes over up to as many empty levels that are spread over fewer than ten atoms.", "run_times": ["r²SCAN and HSE06 on the channel's crystal in our DFT code (8 atoms): 8 s on 16 vCPUs (Intel Xeon).", "melt, quench and vibrations of the glass with PET-MAD, 6 runs (100 atoms): 1,040 to 2,305 s each on 4 vCPUs (AMD EPYC, Intel Xeon).", "r²SCAN relaxation of the glass in our DFT code, 6 runs (100 atoms): 101 to 878 s each on 16 vCPUs (AMD EPYC, Intel Xeon).", "levels of the glass in our DFT code, once with HSE06 and twice with dielectric-dependent PBE0, 6 runs (100 atoms): 205 to 472 s each on 16 vCPUs (AMD EPYC, Intel Xeon).", "melt and quench of the insulator on the channel with PET-MAD, 10 runs (270 atoms): 822 to 1,929 s each on 16 vCPUs (AMD EPYC, Intel Xeon).", "r²SCAN relaxation of the stack in our DFT code, 10 runs (366 atoms): 177 to 464 s each on 16 vCPUs (AMD EPYC, Intel Xeon)."]}